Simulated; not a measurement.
{"formula": "Y6PtIn2", "space_group": "P-62m", "property": "electric field gradients and quadrupole couplings", "method": {"name": "r²SCAN", "program": "dft", "known_error": "These runs use the DFT code's usual PAW data, as the ground state did."}, "notes": ["The gradients are for atoms at rest. Vzz is the tensor's principal value of largest size. A coupling is the size of eQVzz/h, for the isotope's tabulated quadrupole moment Q (Stone, IAEA, INDC(NDS)-0833, 2021). A site's number counts its element's sites in the structure's order.", "Spin–orbit coupling is left out, which can move the gradients at and beside Pt and In. In our tests it moved some heavy elements' by next to nothing, and Bi's in Bi₂Se₃ by over half.", "We haven't compared a gradient at Pt with measurement, so the known error doesn't cover it.", "The gradients are those of the magnetic state, whose order, uneven filling of the orbitals or slight distortion can give a site a gradient or an asymmetry that the structure's symmetry forbids. Where it makes a site's atoms differ, the largest is given. An NQR line leaves out the hyperfine field of that order, which would split it.", "The remaining notes are on the crystal's structure and ground state.", "r²SCAN can give a metal moments that are too large, or that the real one lacks, and can choose the wrong order."], "caution": "Some of these results are doubtful; see the notes after them.", "structure": {"cell": {"a": 8.712, "c": 3.872}, "sites": [["Y", "3f", 0.4003, 0, 0], ["Y", "3g", 0.7556, 0, 0.5], ["Pt", "1a", 0, 0, 0], ["In", "2d", "1/3", "2/3", 0.5]], "relaxed_in": "r²SCAN", "starting_structure": "a calculated one from the Alexandria database"}, "values": {"sites": {"Y1": {"Vzz_1e21_V_per_m2": -3.88, "asymmetry": 0.05}, "Y2": {"Vzz_1e21_V_per_m2": 2.66, "asymmetry": 0.67}, "Pt": {"Vzz_1e21_V_per_m2": 40.4, "asymmetry": 0.0, "Vzz_axis": "along c"}, "In": {"Vzz_1e21_V_per_m2": 18.5, "asymmetry": 0.0, "isotope": "115In", "quadrupole_coupling_size_MHz": 346, "highest_NQR_line_MHz": 57.7}}}, "ground_state": {"method": "r²SCAN", "program": "dft", "energy_above_hull_meV_per_atom": 14, "magnetic_order": "ferromagnetic"}, "notes_on_the_results": {"notes": ["By Löwdin's projections in the DFT code, Pt's d orbitals hold 8.95 electrons, and dxy + dx²−y² − (dxz + dyz)/2 − dz² is +0.01, with z along the axis of Vzz. These counts move charge from anions to cations, so they compare only between sites with like neighbours, and to about 0.03 electron. A positive imbalance makes Vzz more positive, but uneven p orbitals, which aren't counted, often outweigh it.", "The gradient at Pt is what is left of large parts that cancel.", "At Y1, Y2 and In, a coarser mesh of k-points may change the gradient by up to a quarter, or by 0.04 × 10²¹ V/m² where it is small."]}, "run_times": {"this_property": ["r²SCAN single point with electric field gradients (9 atoms, 2,100 k-points, spin-polarised): 77 s on 16 vCPUs (Intel Xeon).", "r²SCAN single point with electric field gradients on a coarser k-mesh as a check (9 atoms, 1,088 k-points, spin-polarised): 3.4 min on 4 vCPUs (Intel Xeon).", "r²SCAN single point (9 atoms, 468 k-points, spin-polarised): 2.2 min on 4 vCPUs (AMD EPYC).", "Together these used 43 vCPU-minutes."]}}